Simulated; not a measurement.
{"formula": "C16H11ClO2", "space_group": "P-1", "property": "refractive index and optical absorption", "method": {"name": "r²SCAN+rVV10 by independent particles, moved to HSE06's gap, without excitons, local fields, phonons or spin–orbit coupling", "program": "dft", "known_error": "In our tests on three crystals of molecules or rare-gas atoms the refractive index was 6 to 9% too high, partly because their relaxed cells are denser than the measured ones."}, "notes": ["Local fields, which are strong in a molecule or a molecular ion, would lower the index most along its bonds, and can halve the birefringence, though they hardly changed a carbonate's.", "The onsets rest on HSE06's gap, which is too narrow in such crystals, and leave out excitons, which lower a real edge and so take back much of that error, or reverse it. In our two tests, that gap lay 0.3 and 0.4 eV above the measured edge of absorption.", "Coordinates of k are in the reciprocal axes of the conventional cell.", "The remaining notes are on the crystal's structure and ground state.", "In a crystal of molecules, the gap in r²SCAN+rVV10 was typically 35 to 45% narrower than by G₀W₀ in our tests."], "values": {"refractive_index_at_long_wavelengths": 1.86, "electronic_permittivity": 3.46, "refractive_index_at_589_nm": 1.93, "refractive_index_at_589_nm_by_polarisation": {"at 41° from b": 1.77, "at 4° from a": 1.87, "at 47° from c": 2.14}, "birefringence_at_long_wavelengths": 0.314, "birefringence_at_589_nm": 0.374, "abbe_number": 15, "onset_of_direct_absorption_at_1_per_μm_eV": 3.62, "onset_above_band_gap_eV": 0.03, "onset_of_direct_absorption_at_10_per_μm_eV": 3.68, "direct_absorption_at_589_nm_per_μm": 0, "efficiency_of_an_ideal_solar_cell_0.5_μm_thick_by_direct_absorption_percent": 0.8}, "structure": {"cell": {"a": 7.073, "b": 7.921, "c": 10.58, "alpha": 85.27, "beta": 81.97, "gamma": 89.75}, "sites": [["C", "2i", 0.0084, 0.331, 0.4412], ["C", "2i", 0.0187, 0.1271, 0.6291], ["C", "2i", 0.0708, 0.9868, 0.2754], ["C", "2i", 0.0872, 0.7863, 0.4575], ["C", "2i", 0.1943, 0.6086, 0.1121], ["C", "2i", 0.2054, 0.4413, 0.0824], ["C", "2i", 0.2422, 0.7379, 0.0162], ["C", "2i", 0.2655, 0.4049, 0.9569], ["C", "2i", 0.2677, 0.0152, 0.2663], ["C", "2i", 0.2859, 0.813, 0.448], ["C", "2i", 0.2974, 0.6081, 0.627], ["C", "2i", 0.3013, 0.6989, 0.8915], ["C", "2i", 0.3153, 0.5317, 0.8586], ["C", "2i", 0.3738, 0.9299, 0.351], ["C", "2i", 0.3843, 0.4953, 0.7221], ["C", "2i", 0.3899, 0.7185, 0.5362], ["H", "2i", -0.0101, 0.053, 0.207], ["H", "2i", 0.1709, 0.1514, 0.6194], ["H", "2i", 0.1464, 0.6362, 0.21], ["H", "2i", 0.1658, 0.3402, 0.1564], ["H", "2i", 0.2332, 0.8687, 0.0388], ["H", "2i", 0.3381, 0.7997, 0.8161], ["H", "2i", 0.338, 0.1038, 0.1909], ["H", "2i", 0.3498, 0.3641, 0.7088], ["H", "2i", 0.4566, 0.2693, 0.4697], ["H", "2i", 0.4604, 0.4907, 0.2986], ["H", "2i", 0.5263, 0.9522, 0.3431], ["O", "2i", 0.1036, 0.5875, 0.6406], ["O", "2i", 0.1779, 0.3646, 0.4213], ["Cl", "2i", 0.2759, 0.1918, 0.925]], "relaxed_in": "r²SCAN+rVV10", "starting_structure": "a measured one from the Crystallography Open Database"}, "ground_state": {"method": "r²SCAN+rVV10", "program": "dft", "energy_above_hull_meV_per_atom": 205, "magnetic_order": "none"}, "notes_on_the_results": {"notes": ["Every transition is moved up by 0.70 eV, which makes the least direct gap 3.62 eV, as in HSE06. The band gap in HSE06 is 3.58 eV, and without phonons nothing is absorbed between the two.", "The transition across r²SCAN+rVV10's least direct gap, at the zone-boundary point k = (0.5, 0, 0), is weak: its Kane energy 2|p|²/m is 0.85 eV, as a mean over polarisations. The first transition at that point whose mean Kane energy is 1 eV or more lies 0.67 eV higher. But absorption is strong just above that gap, so the transition across the least direct gap doesn't describe the edge.", "Some polarisation reaches 1 per μm at 3.62 eV, and at 4.22 eV all of them do, a spread of 0.61 eV. The first polarisation lies at 25° from a and the last at 43° from b, 69° apart.", "Up to 11 eV, the mean ε₂, smoothed by 0.1 eV, has 6 peaks, of which the lowest in energy and the most prominent are 1.5 at 3.8 eV, 4.3 at 4.6 eV, 5.8 at 5.9 eV and 1.3 at 7.5 eV.", "The remaining notes are on the crystal's structure and ground state.", "Its volume ends 7% smaller than in the measured structure from which it began. The calculation leaves out thermal and zero-point expansion."]}, "run_times": {"this_property": ["HSE06 single point with band energies (60 atoms, 18 k-points, bands at 6 k-points): 21 s on 32 vCPUs (AMD EPYC).", "r²SCAN+rVV10 single point with independent-particle optics (60 atoms, 32 k-points, 8-point k-mesh for the optics, 237 bands, k·p interpolation between the k-points): 37 s on 16 vCPUs (AMD EPYC).", "r²SCAN+rVV10 single point with independent-particle optics (60 atoms, 32 k-points, 1 k-point for the optics, 84 empty bands): 37 s on 16 vCPUs (Intel Xeon).", "Together these used 31 vCPU-minutes."]}}